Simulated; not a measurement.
{"formula": "Mg5Se4S", "space_group": "Immm", "property": "vacancy", "of": {"defect": "Mg vacancy", "site": ["Mg", "2a", 0, 0, 0], "charge": 0}, "method": {"name": "r²SCAN supercell, relaxed in a fixed cell", "program": "dft", "known_error": "In 25 pure metals the vacancy's energy was 0.3 eV from the measured one on average and up to 1.1 eV off, and five vacancies other than O's in compounds with a gap were 0.2 to 1.1 eV too low; no alloy or metallic compound was checked, and of magnetic compounds only two oxides, whose O vacancies were 0.3 and 0.9 eV too high."}, "notes": ["It is in a supercell of 60 atoms that repeats every 11.5 Å.", "In the compound the chemical potential of Mg is at most its element's, and wherever it is lower, the vacancy costs less by as much.", "This functional tends to spread holes that may really be localised, with a distortion and a deep level, and no starting structure was made to localise a single one.", "Only the neutral defect was calculated, though in a crystal with a gap a charged one may cost less.", "An element's sites are numbered in the order in which the structure lists them.", "The remaining notes are on the crystal's structure and ground state.", "The gap in r²SCAN is typically 20 to 30% too narrow, by our tests."], "caution": "Some of these results are doubtful; see the notes after them.", "values": {"formation_energy_with_its_atom_put_in_its_element_eV": 4.73, "the_same_with_no_atom_moved_eV": 5.27, "element_as": "hcp Mg (space group P6_3/mmc)", "change_of_net_moment_muB": 0.0}, "structure": {"cell": {"a": 3.83, "b": 5.422, "c": 19.167}, "sites": [["Mg", "2a", 0, 0, 0], ["Mg", "4i", 0, 0, 0.2016], ["Mg", "4i", 0, 0, 0.4055], ["Se", "4j", 0.5, 0, 0.0991], ["Se", "4j", 0.5, 0, 0.302], ["S", "2d", 0.5, 0, 0.5]], "relaxed_in": "r²SCAN", "starting_structure": "a calculated one from the Alexandria database"}, "ground_state": {"method": "r²SCAN", "program": "dft", "energy_above_hull_meV_per_atom": 17, "magnetic_order": "none"}, "notes_on_the_results": {"notes": ["Of the sites that DFT relaxed, the cheapest is Mg1.", "Relaxing moves the nearest atoms: 4 Se by 0.05 Å outwards; 2 S by 0.17 Å outwards.", "The crystal's gap in r²SCAN is 2.50 eV, and the vacancy leaves 2.0 holes in the valence band or near it. Electrons or holes crowd the band of so small a cell, and an estimate of that, 0.21 eV, has been taken off the energy. Even so, the vacancy's energy can lie 0.5 eV from a lone one's.", "A learned potential (PET-OMat) gave DFT its first guesses, and found no other low minimum by pushing the atoms around this vacancy. 11 further starting structures for DFT had a new bond between two of the vacancy's anions. Those gave no clearly lower form. Also relaxed: Mg2, 0.05 eV higher (its largest move is Mg's 0.08 Å); Mg3, 0.08 eV higher (its largest move is Mg's 0.14 Å)."]}, "run_times": {"this_property": ["The learned potential PET-OMat, relaxations of a supercell with a vacancy (59 atoms, 3 defect positions): 48 s on 16 vCPUs (AMD EPYC).", "r²SCAN relaxation in a fixed cell, 15 runs (8 k-points): from 21 s (59 atoms, 4 steps) to 65 s (59 atoms, 7 steps) on 16 vCPUs (AMD EPYC), summing to 11 min.", "r²SCAN single point, 34 runs (59 atoms): from 17 s (8 k-points) to 62 s (3×3×3 k-mesh) on 16 vCPUs (AMD EPYC), summing to 24 min.", "r²SCAN single point, 2 runs (10 atoms): 10 s (48 k-points) and 21 s (162 k-points) on 4 vCPUs (Intel Xeon).", "Together these used 9.6 vCPU-hours.", "Its runs, timed or not, include those on the perfect crystal, but not any shared ones behind its element's energy."]}}